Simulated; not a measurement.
{"subject": "A step of wet etching: the Si–Si bond of SiH(OH)–Si on an edge of a ten-atom cage cut from silicon and capped with H, as on a (100) face, attacked in water by peracetic acid with HF, as an oxidant, with 3 further water molecules", "context": "The cluster is a free molecule that stands for one site of silicon, with no lattice to hold it. The etchant is met in mixtures of HF, H₂O₂ and acetic acid. Clusters and etchants are crossed systematically, so this needn't be a workable etch, and one step's rate isn't a film's etch rate.", "cluster_smiles": "O[SiH:1]1[SiH]2[SiH2][SiH]3[SiH2][SiH]([SiH2]2)[SiH2][SiH:2]1[SiH2]3", "etchant_smiles": "[OH:3][O:4]C(C)=O.F", "numbered_atoms": "1 is the centre, 2 leaves it, and 3 or an atom like it attacks, and parts from 4. Protons on N, O, S and halogens are free to move, so the names are of the starting forms.", "total_charge": 0, "method": {"search": "A learned potential (OrbMol-v2), with a correction for the solvent that we fitted to DFT, searched at random for the complexes, intermediates and saddles, with protons passing directly or by way of the other molecules. It kept only paths on which the named etchant breaks the named bond, though a water may bind the centre too, and which leave the cluster's other bonds whole. So an attack by another of the molecules, on another bond or on a capping group may be faster. Most of that search ran on a quicker network that we taught to copy the potential, which then refined the lowest. All structures are closed shells, so no path by way of radicals, or of the solid's own electrons and holes, was searched.", "structures_and_vibrations": "B3LYP-D4 in PySCF, in a C-PCM continuum of water with SMD's radii (but at least 2 Å for metals), then converged the lowest candidates, followed each saddle downhill to both its ends by relaxations in short steps, and gave the vibrations, by differences of its forces. Its basis is def2-SVP on H to F, and def2-TZVP on heavier atoms without the main groups' f functions, with diffuse functions on N, chalcogens and halogens. Every structure, vibration and energy here is from DFT or beyond. ", "energies": "Final energies are single points by PySCF, in the def2-TZVPD basis with density fitting, in SMD's continuum of water at 25 °C, with SMD18's radii for Br and I and at least 2 Å for each metal. Elements past Kr have def2's scalar-relativistic core potentials, and there is no other relativity, no spin–orbit coupling and no counterpoise correction. The second continuum is C-PCM, with 1.2 times the van der Waals radii (1.32 Å for H, and at least 2.4 Å for metals) and no surface tensions. The values in a vacuum are on the same structures. There most ions with two or more negative charges don't bind their last electrons, which only the basis holds in. CCSD(T) is a composite estimate of its basis limit in a vacuum, with ωB97M-V's solvation energy added: Hartree–Fock in quadruple zeta, MP2's correlation extrapolated from triple and quadruple zeta (both by PySCF), and Psi4's DLPNO-CCSD(T) less its local MP2 in triple zeta, with its normal cut-offs, but for a tight one on pairs and looser ones on triples. The bases are jun-cc-pV(n+d)Z for H, B to F and Al to Cl, cc-pwCVnZ for the d block, and aug-cc-pwCVnZ less its highest diffuse shell for the heavier p block, with core potentials from Cu on. The d block's outer cores and the heavier p block's d shells are correlated, and other cores are frozen. On 14 small reactions of ours, the local approximation was 0.014 eV (0.6% of their mean size) from canonical CCSD(T) on average, and at most 0.04 eV (3%), and bound every complex a little too weakly.", "charges_and_bond_orders": "Charges, Wiberg's bond orders (both in intrinsic atomic orbitals) and frontier levels are ωB97M-V's in SMD. Atoms are numbered by their lines in that point's own structure, and angles are in degrees.", "free_energies": "A free energy adds to each method's energy the zero-point and thermal terms of a rigid rotor and harmonic oscillator, with Grimme's free-rotor entropy for soft modes, at 1 mol/L. Each state is the lowest arrangement that was found for it, with no symmetry number or entropy of conformers, so values are for one bond. Changes of conformer and of hydrogen bonds, the moves of protons away from an intermediate's centre or within the reactants' and products' complexes, and a metal's uptake of water are all taken to be fast.", "barriers_and_rates": "The barrier is the largest rise in free energy along the path, from the separate reactants, their complex, or any intermediate that is reached before that rise's top. B3LYP-D4, with estimated thermal terms, judges which minima off the path are so reached. But where such a minimum seemed deep enough to raise the barrier, and its way in lay within about 30 kJ/mol of that top, ωB97M-V at 25 °C settles it for all methods. Every method's barrier is along the path that is lowest by ωB97M-V, which needn't be its own lowest. Rates are Eyring's, with no tunnelling or recrossing. The continuum is that of pure water at 25 °C at every temperature, which is a rough stand-in for a hot or concentrated bath, and its own entropy is counted in the energy. Bringing molecules together costs a gas's entropy here, so a barrier from the separate reactants probably grows too fast with temperature, by roughly 15 kJ/mol in 100 K, and these rates give no reliable activation energy."}, "known_errors": "These calculations missed their check against measurements, in every method. On 31 measured rates of molecules in water, ωB97M-V's barriers are 13 kJ/mol (17%) off on average, which is over a hundredfold in rate. It orders 49 of 53 clearly different pairs of molecules' rates rightly, but its differences are about as far off as the measured ones are large. Against 19 etch rates of Si, Ge and their compounds, each taken as one site's barrier, it's 27 kJ/mol (30%) off, and orders only 16 of 21 clear pairs rightly, so it doesn't predict selectivities. Its 22 activation energies are 30 kJ/mol (51%) too low on average. No molecule tested an oxidation, fluoride's attack on Si, or any bond of Si or Ge but Si–O, and nothing tested HfO₂, ZrO₂, a low-k film or any III–V compound but AlN. For Si–Si and Si–H bonds, ωB97M-V's barriers are 4 kJ/mol (5%) off on average against five etch rates of silicon, in baths with no oxidant. In our oxidations by peroxides, ωB97M-V is on average 14 kJ/mol (about 12% of the barrier) above CCSD(T) at 100 highest saddles whose O–O is over 1.7 Å, by up to 49, but on average level with it at 292 shorter ones. So a barrier with a long O–O is probably too high, and its choice between two mechanisms with unlike O–O lengths is unreliable. The products' complex is the lowest oxidised form that was found, which may lie further steps beyond the last saddle. In our own tests, three new searches in place of the one, with an earlier and less thorough way of following them up, moved 102 barriers by 4 kJ/mol (6%) on average, 13 of them by over 10, and by at most 26. Converging and vibrating the structures again in a triple-zeta basis on every atom moved 21 smaller cases' barriers by 1.2 kJ/mol (1.4%) on average, and by at most 4. The forces leave out the grid's response. Adding it, on a finer grid, moved 34 structures' free energies by 0.3 kJ/mol on average (0.4% of a typical barrier), and by at most 3.", "separate_reactants": {"about": "The zero of every level is the cluster alone at 1 mol/L, and the etchant together with its waters at 1 mol/L, each in the continuum. That leaves out the coming together of C₂H₄O₃ and HF from a dilute bath, whose free energy is +7 kJ/mol by ωB97M-V at 1 mol/L, from three waters round each.", "cluster": {"centre": "Si2", "centre's_charge": 0.74, "centre's_neighbours": [{"atoms": "Si2–Si10", "group": "SiH(Si)(Si), which leaves", "length_ang": 2.351, "bond_order": 0.94, "charge": -0.02}, {"atoms": "Si2–O1", "group": "OH", "length_ang": 1.675, "bond_order": 0.75, "charge": -0.9, "hydrogen_bonds_accepted": 0, "angle_from_the_leaving_atom": 111}, {"atoms": "Si2–Si3", "group": "SiH(Si)(Si)", "length_ang": 2.344, "bond_order": 0.97, "charge": 0.01, "angle_from_the_leaving_atom": 110}, {"atoms": "Si2–H13", "group": "H", "length_ang": 1.492, "bond_order": 0.9, "charge": -0.15, "angle_from_the_leaving_atom": 109}], "highest_filled_eV": -9.195, "lowest_empty_eV": 0.374}, "etchant_with_its_waters": {"molecules": "C₂H₄O₃ + HF + 3 H₂O", "highest_filled_eV": -11.069}}, "mechanism": "oxidation in several steps", "lowest_path_found": [{"point": "the reactants' complex", "molecules": "Si₁₀H₁₆O + C₂H₄O₃ + HF + 3 H₂O", "free_energy_at_25_C_kJ_per_mol": {"ωB97M-V": 20.9, "PBE0-D3(BJ)": 16.4, "r²SCAN-D4": 19.1, "LC-ωPBE-D3(BJ)": 19.9, "ωB97M-V in C-PCM": 29.6}, "energy_without_thermal_terms_by_ωB97M-V_kJ_per_mol": -42.4, "centre": "Si2", "centre's_charge": 0.73, "centre's_neighbours": [{"atoms": "Si2–Si10", "group": "SiH(Si)(Si), which leaves", "length_ang": 2.351, "bond_order": 0.94, "charge": -0.02}, {"atoms": "Si2–O1", "group": "OH", "length_ang": 1.673, "bond_order": 0.74, "charge": -0.87, "hydrogen_bonds_accepted": 1, "angle_from_the_leaving_atom": 112}, {"atoms": "Si2–Si3", "group": "SiH(Si)(Si)", "length_ang": 2.35, "bond_order": 0.95, "charge": -0.01, "angle_from_the_leaving_atom": 110}, {"atoms": "Si2–H22", "group": "H", "length_ang": 1.488, "bond_order": 0.92, "charge": -0.13, "angle_from_the_leaving_atom": 108}], "imaginary_modes_counted_as_real_per_cm": ["13i"]}, {"point": "saddle 1", "what": "Between the two ends of its descents, Si2–O12 forms and H37 moves from O12 to O19.", "unstable_mode_per_cm": "201i", "that_mode_mostly_changes": ["O12–H37", "O19–H37"], "free_energy_at_25_C_kJ_per_mol": {"ωB97M-V": 67.8, "PBE0-D3(BJ)": 70.9, "r²SCAN-D4": 60.4, "LC-ωPBE-D3(BJ)": 70.5, "ωB97M-V in C-PCM": 81.9}, "energy_without_thermal_terms_by_ωB97M-V_kJ_per_mol": 12.5, "centre": "Si2", "centre's_charge": 0.77, "centre's_neighbours": [{"atoms": "Si2–Si10", "group": "SiH(Si)(Si), which leaves", "length_ang": 2.364, "bond_order": 0.91, "charge": -0.01}, {"atoms": "Si2–O1", "group": "OH", "length_ang": 1.71, "bond_order": 0.67, "charge": -0.82, "hydrogen_bonds_accepted": 1, "angle_from_the_leaving_atom": 125}, {"atoms": "Si2–Si3", "group": "SiH(Si)(Si)", "length_ang": 2.35, "bond_order": 0.93, "charge": 0.0, "angle_from_the_leaving_atom": 111}, {"atoms": "Si2–O12", "group": "O(O)", "length_ang": 2.091, "bond_order": 0.27, "charge": -0.46, "hydrogen_bonds_accepted": 1, "angle_from_the_leaving_atom": 82}, {"atoms": "Si2–H22", "group": "H", "length_ang": 1.528, "bond_order": 0.81, "charge": -0.24, "angle_from_the_leaving_atom": 95}], "other_changing_bonds": [{"atoms": "O12–H37", "length_ang": 1.324, "bond_order": 0.32}, {"atoms": "O19–H37", "length_ang": 1.119, "bond_order": 0.51}], "other_imaginary_modes_counted_as_real_per_cm": ["62i"]}, {"point": "intermediate 1", "what": "an adduct", "molecules": "Si₁₀C₂H₁₉O₄⁻ + HF + H₃O⁺ + 2 H₂O", "free_energy_at_25_C_kJ_per_mol": {"ωB97M-V": 61.5, "PBE0-D3(BJ)": 61.7, "r²SCAN-D4": 53.8, "LC-ωPBE-D3(BJ)": 65.3, "ωB97M-V in C-PCM": 75.3}, "energy_without_thermal_terms_by_ωB97M-V_kJ_per_mol": 0.1, "centre": "Si2", "centre's_charge": 0.79, "centre's_neighbours": [{"atoms": "Si2–Si10", "group": "SiH(Si)(Si), which leaves", "length_ang": 2.381, "bond_order": 0.88, "charge": -0.01}, {"atoms": "Si2–O1", "group": "OH", "length_ang": 1.74, "bond_order": 0.62, "charge": -0.8, "hydrogen_bonds_accepted": 1, "angle_from_the_leaving_atom": 131}, {"atoms": "Si2–Si3", "group": "SiH(Si)(Si)", "length_ang": 2.351, "bond_order": 0.93, "charge": 0.0, "angle_from_the_leaving_atom": 110}, {"atoms": "Si2–O12", "group": "O(O)", "length_ang": 1.951, "bond_order": 0.37, "charge": -0.5, "hydrogen_bonds_accepted": 1, "angle_from_the_leaving_atom": 81}, {"atoms": "Si2–H22", "group": "H", "length_ang": 1.529, "bond_order": 0.79, "charge": -0.24, "angle_from_the_leaving_atom": 94}], "imaginary_modes_counted_as_real_per_cm": ["68i"]}, {"point": "saddle 2", "what": "Between the two ends of its descents, Si10–O12 forms, Si2–Si10 breaks and O12–O13 breaks.", "unstable_mode_per_cm": "355i", "that_mode_mostly_changes": ["O12–O13", "Si10–O12", "Si2–O12"], "free_energy_at_25_C_kJ_per_mol": {"ωB97M-V": 72.4, "PBE0-D3(BJ)": 64.4, "r²SCAN-D4": 42.7, "LC-ωPBE-D3(BJ)": 84.7, "ωB97M-V in C-PCM": 86.2}, "energy_without_thermal_terms_by_ωB97M-V_kJ_per_mol": 15.2, "centre": "Si2", "centre's_charge": 0.85, "centre's_neighbours": [{"atoms": "Si2–Si10", "group": "SiH(Si)(Si), which leaves", "length_ang": 2.441, "bond_order": 0.76, "charge": -0.02}, {"atoms": "Si2–O1", "group": "OH", "length_ang": 1.751, "bond_order": 0.59, "charge": -0.81, "hydrogen_bonds_accepted": 1, "angle_from_the_leaving_atom": 141}, {"atoms": "Si2–Si3", "group": "SiH(Si)(Si)", "length_ang": 2.348, "bond_order": 0.93, "charge": -0.01, "angle_from_the_leaving_atom": 107}, {"atoms": "Si2–O12", "group": "O(O)", "length_ang": 1.818, "bond_order": 0.48, "charge": -0.52, "hydrogen_bonds_accepted": 1, "angle_from_the_leaving_atom": 75}, {"atoms": "Si2–H22", "group": "H", "length_ang": 1.52, "bond_order": 0.8, "charge": -0.23, "angle_from_the_leaving_atom": 90}], "other_changing_bonds": [{"atoms": "Si10–O12", "length_ang": 2.648, "bond_order": 0.1}, {"atoms": "O12–O13", "length_ang": 1.572, "bond_order": 0.82}]}, {"point": "the products' complex", "molecules": "Si₁₀H₁₆O₂ + C₂H₄O₂ + F⁻ + H₃O⁺ + 2 H₂O", "free_energy_at_25_C_kJ_per_mol": {"ωB97M-V": -485.9, "PBE0-D3(BJ)": -470.9, "r²SCAN-D4": -477.0, "LC-ωPBE-D3(BJ)": -482.8, "ωB97M-V in C-PCM": -478.2}, "energy_without_thermal_terms_by_ωB97M-V_kJ_per_mol": -557.2, "centre": "Si2", "centre's_charge": 1.23, "centre's_neighbours": [{"atoms": "Si2–Si10", "group": "SiH(O)(Si)(Si), which leaves", "length_ang": 3.221, "bond_order": 0, "charge": 0.69}, {"atoms": "Si2–O1", "group": "OH", "length_ang": 1.651, "bond_order": 0.78, "charge": -0.89, "hydrogen_bonds_accepted": 1}, {"atoms": "Si2–Si3", "group": "SiH(Si)(Si)", "length_ang": 2.342, "bond_order": 0.92, "charge": -0.04}, {"atoms": "Si2–O12", "group": "O(Si)", "length_ang": 1.639, "bond_order": 0.72, "charge": -1.0, "hydrogen_bonds_accepted": 0}, {"atoms": "Si2–H22", "group": "H", "length_ang": 1.483, "bond_order": 0.87, "charge": -0.18}]}], "barrier": {"at_25_C_kJ_per_mol": {"ωB97M-V": 72.4, "PBE0-D3(BJ)": 70.9, "r²SCAN-D4": 60.4, "LC-ωPBE-D3(BJ)": 84.7, "ωB97M-V in C-PCM": 86.2}, "range_over_the_methods_kJ_per_mol": 25.8, "that_range_as_percent_of_ωB97M-V's_barrier": 36, "by_ωB97M-V_it_runs": "from the separate reactants to saddle 2", "its_parts_by_ωB97M-V_kJ_per_mol": {"energy_in_a_vacuum": 35.8, "the_continuum": -20.5, "zero_point_energy": 0.7, "thermal_enthalpy": 1.1, "minus_T_times_entropy": 55.4}, "the_same_rise_by_the_structures'_B3LYP-D4_kJ_per_mol": 69.9}, "rates": [{"celsius": 25, "barrier_by_ωB97M-V_kJ_per_mol": 72.4, "log10_of_the_rate_per_second_with_1_mol_per_L_of_etchant_with_its_parts_together": {"ωB97M-V": 0.1, "PBE0-D3(BJ)": 0.4, "r²SCAN-D4": 2.2, "LC-ωPBE-D3(BJ)": -2.0, "ωB97M-V in C-PCM": -2.3}}, {"celsius": 80, "barrier_by_ωB97M-V_kJ_per_mol": 83.5, "log10_of_the_rate_per_second_with_1_mol_per_L_of_etchant_with_its_parts_together": {"ωB97M-V": 0.5, "PBE0-D3(BJ)": 0.7, "r²SCAN-D4": 2.3, "LC-ωPBE-D3(BJ)": -1.3, "ωB97M-V in C-PCM": -1.5}}], "another_path": {"mechanism": "oxidation in several steps", "points": ["the reactants' complex", {"point": "saddle 3", "what": "Between the two ends of its descents, Si2–O12 forms, H21 moves from F17 to O1 and H44 moves from O12 to O19.", "unstable_mode_per_cm": "431i", "that_mode_mostly_changes": ["O12–H44", "O19–H44"], "free_energy_at_25_C_kJ_per_mol": {"ωB97M-V": 50.5, "PBE0-D3(BJ)": 56.0, "r²SCAN-D4": 51.2, "LC-ωPBE-D3(BJ)": 49.0, "ωB97M-V in C-PCM": 57.0}, "energy_without_thermal_terms_by_ωB97M-V_kJ_per_mol": -4.4, "centre": "Si2", "centre's_charge": 0.67, "centre's_neighbours": [{"atoms": "Si2–Si10", "group": "SiH(Si)(Si), which leaves", "length_ang": 2.347, "bond_order": 0.96, "charge": 0.03}, {"atoms": "Si2–O1", "group": "OH", "length_ang": 1.789, "bond_order": 0.54, "charge": -0.83, "hydrogen_bonds_accepted": 1, "angle_from_the_leaving_atom": 101}, {"atoms": "Si2–Si3", "group": "SiH(Si)(Si)", "length_ang": 2.359, "bond_order": 0.95, "charge": 0.01, "angle_from_the_leaving_atom": 112}, {"atoms": "Si2–O12", "group": "O(O)", "length_ang": 2.228, "bond_order": 0.24, "charge": -0.46, "hydrogen_bonds_accepted": 1, "angle_from_the_leaving_atom": 90}, {"atoms": "Si2–H22", "group": "H", "length_ang": 1.48, "bond_order": 0.91, "charge": -0.14, "angle_from_the_leaving_atom": 119}], "other_changing_bonds": [{"atoms": "O1–H21", "length_ang": 1.392, "bond_order": 0.28}, {"atoms": "O12–H44", "length_ang": 1.276, "bond_order": 0.36}, {"atoms": "F17–H21", "length_ang": 1.025, "bond_order": 0.54}, {"atoms": "O19–H44", "length_ang": 1.153, "bond_order": 0.48}]}, {"point": "intermediate 2", "what": "an adduct", "molecules": "Si₁₀C₂H₂₀O₄ + HF + 3 H₂O", "free_energy_at_25_C_kJ_per_mol": {"ωB97M-V": 29.3, "PBE0-D3(BJ)": 40.0, "r²SCAN-D4": 37.3, "LC-ωPBE-D3(BJ)": 31.1, "ωB97M-V in C-PCM": 33.7}, "energy_without_thermal_terms_by_ωB97M-V_kJ_per_mol": -30.4, "centre": "Si2", "centre's_charge": 0.66, "centre's_neighbours": [{"atoms": "Si2–Si10", "group": "SiH(Si)(Si), which leaves", "length_ang": 2.349, "bond_order": 0.96, "charge": 0.02}, {"atoms": "Si2–O1", "group": "OH₂", "length_ang": 2.086, "bond_order": 0.31, "charge": -0.73, "hydrogen_bonds_accepted": 0, "angle_from_the_leaving_atom": 91}, {"atoms": "Si2–Si3", "group": "SiH(Si)(Si)", "length_ang": 2.361, "bond_order": 0.94, "charge": 0.01, "angle_from_the_leaving_atom": 113}, {"atoms": "Si2–O12", "group": "O(O)", "length_ang": 1.841, "bond_order": 0.48, "charge": -0.51, "hydrogen_bonds_accepted": 1, "angle_from_the_leaving_atom": 98}, {"atoms": "Si2–H22", "group": "H", "length_ang": 1.48, "bond_order": 0.92, "charge": -0.14, "angle_from_the_leaving_atom": 120}]}, {"point": "saddle 4", "what": "Between the two ends of its descents, Si2–O13 forms, Si10–O12 forms, Si2–Si10 breaks and O12–O13 breaks.", "unstable_mode_per_cm": "479i", "that_mode_mostly_changes": ["O12–O13", "Si10–O12"], "free_energy_at_25_C_kJ_per_mol": {"ωB97M-V": 84.8, "PBE0-D3(BJ)": 78.8, "r²SCAN-D4": 53.4, "LC-ωPBE-D3(BJ)": 104.6, "ωB97M-V in C-PCM": 86.3}, "energy_without_thermal_terms_by_ωB97M-V_kJ_per_mol": 29.5, "centre": "Si2", "centre's_charge": 0.8, "centre's_neighbours": [{"atoms": "Si2–Si10", "group": "SiH(O)(Si)(Si), which leaves", "length_ang": 2.45, "bond_order": 0.71, "charge": 0.07}, {"atoms": "Si2–O1", "group": "OH₂", "length_ang": 1.963, "bond_order": 0.37, "charge": -0.71, "hydrogen_bonds_accepted": 0, "angle_from_the_leaving_atom": 89}, {"atoms": "Si2–Si3", "group": "SiH(Si)(Si)", "length_ang": 2.347, "bond_order": 0.94, "charge": 0.0, "angle_from_the_leaving_atom": 110}, {"atoms": "Si2–O12", "group": "O(O)(Si)", "length_ang": 1.735, "bond_order": 0.62, "charge": -0.56, "hydrogen_bonds_accepted": 0, "angle_from_the_leaving_atom": 69}, {"atoms": "Si2–O13", "group": "O(C)(O)", "length_ang": 2.874, "bond_order": 0.06, "charge": -0.35, "hydrogen_bonds_accepted": 0, "angle_from_the_leaving_atom": 100}, {"atoms": "Si2–H22", "group": "H", "length_ang": 1.484, "bond_order": 0.89, "charge": -0.16, "angle_from_the_leaving_atom": 133}], "other_changing_bonds": [{"atoms": "Si10–O12", "length_ang": 2.43, "bond_order": 0.18}, {"atoms": "O12–O13", "length_ang": 1.671, "bond_order": 0.68}]}, "the products' complex"], "barrier_at_25_C_kJ_per_mol": {"ωB97M-V": 84.8, "PBE0-D3(BJ)": 78.8, "r²SCAN-D4": 53.4, "LC-ωPBE-D3(BJ)": 104.6, "ωB97M-V in C-PCM": 86.3}}, "net_reaction": {"about": "That bond's reaction with the neutral reagent, between separate molecules in the continuum with no explicit water, each at 1 mol/L but for water, which is pure. The path's own products may differ from these, as by taking up water. Against eight measured equilibria, ωB97M-V's net reactions are 28 kJ/mol (109%) too favourable for the four in which HF replaces a borate's OH, and 6 (47%) off on average for the rest.", "smiles": "CC(=O)OO + O[SiH]1[SiH]2[SiH2][SiH]3[SiH2][SiH]([SiH2]2)[SiH2][SiH]1[SiH2]3 >> CC(=O)O + O[SiH]1O[SiH]2[SiH2][SiH]3[SiH2][SiH]([SiH2]2)[SiH2][SiH]1[SiH2]3", "free_energy_at_25_C_kJ_per_mol": {"ωB97M-V": -502.6, "PBE0-D3(BJ)": -473.2, "r²SCAN-D4": -481.6, "LC-ωPBE-D3(BJ)": -491.8, "CCSD(T)": -504.8, "ωB97M-V in C-PCM": -502.8}, "energy_without_thermal_terms_by_ωB97M-V_kJ_per_mol": -510.3}, "other_saddles_or_held_points": {"about": "These are the structures' own B3LYP-D4 energies, with no thermal terms, above the reactants' complex. None is on the paths above.", "list": [{"between": ["the products' complex", "a side reaction's product"], "is_a_saddle": true, "energy_kJ_per_mol": 54.3, "changing_bonds_ang": ["O–Si 2.21", "Si–Si 2.40", "Si–O 2.84", "O–O 1.48", "F–H 1.59", "F–H 1.15", "O–H 1.20"]}, {"between": ["intermediate 1", "a side reaction's product"], "is_a_saddle": true, "energy_kJ_per_mol": 72.4, "changing_bonds_ang": ["O–Si 1.87", "O–H 1.25", "O–H 1.17"]}, {"between": ["the reactants' complex", "the products' complex"], "is_a_saddle": true, "energy_kJ_per_mol": 80.6, "changing_bonds_ang": ["O–H 1.41", "Si–Si 2.45", "Si–O 2.17", "Si–O 2.53", "O–O 1.69", "O–H 1.07", "F–H 1.01", "O–H 1.43"]}]}, "starts_in_the_search": 6851, "series": ["A bond on an edge of a ten-atom cage cut from silicon and capped with H, as on a (100) face, in which what changes is the centre's groups", "SiH(OH)–Si on an edge of a ten-atom cage cut from silicon and capped with H, as on a (100) face with each etchant"], "structures_ang": {"the separate cluster": ["O -1.976 -3.058 0.695", "Si -0.884 -2.355 -0.363", "Si 1.015 -1.841 0.912", "Si 2.613 -0.806 -0.463", "Si 1.733 1.164 -1.385", "Si 1.101 2.618 0.346", "Si -0.516 1.591 1.704", "Si 0.389 -0.368 2.629", "Si -2.395 1.059 0.401", "Si -1.772 -0.402 -1.326", "Si -0.151 0.630 -2.676", "H -2.850 -3.300 0.350", "H -0.534 -3.320 -1.445", "H 1.585 -3.091 1.494", "H 3.022 -1.736 -1.552", "H 3.824 -0.490 0.345", "H 2.763 1.818 -2.243", "H 0.550 3.876 -0.231", "H 2.293 2.974 1.164", "H -0.912 2.523 2.800", "H 1.577 -0.027 3.460", "H -0.615 -1.022 3.514", "H -2.979 2.306 -0.166", "H -3.434 0.418 1.254", "H -2.968 -0.747 -2.151", "H -0.719 1.867 -3.280", "H 0.240 -0.282 -3.787"], "the reactants' complex": ["O 1.059 -0.337 2.160", "Si 0.493 1.213 1.883", "Si 1.754 2.359 0.266", "Si 0.970 4.573 0.158", "Si -1.292 4.593 -0.470", "Si -1.543 3.537 -2.553", "Si -0.781 1.317 -2.425", "Si 1.498 1.414 -1.868", "Si -2.102 0.225 -0.822", "Si -1.780 1.211 1.281", "Si -2.530 3.434 1.152", "O 1.963 -2.054 0.238", "O 0.934 -2.125 -0.749", "C 1.355 -2.691 -1.914", "C 0.264 -2.624 -2.938", "O 2.462 -3.155 -2.064", "F 1.252 -3.853 4.018", "O 1.607 -4.376 1.384", "O -1.102 -3.659 1.043", "O -0.416 -2.310 3.303", "H 1.379 -0.888 1.405", "H 0.630 1.905 3.193", "H 3.195 2.357 0.655", "H 1.780 5.331 -0.835", "H 1.130 5.237 1.482", "H -1.772 6.003 -0.558", "H -2.978 3.560 -2.953", "H -0.769 4.280 -3.586", "H -0.949 0.662 -3.755", "H 2.173 2.301 -2.858", "H 2.152 0.084 -1.945", "H -3.531 0.383 -1.217", "H -1.813 -1.231 -0.773", "H -2.570 0.474 2.310", "H -3.976 3.451 0.795", "H -2.378 4.105 2.473", "H 1.888 -2.954 0.700", "H 0.453 -1.740 -3.569", "H -0.724 -2.520 -2.475", "H 0.310 -3.521 -3.569", "H 0.504 -3.156 3.737", "H 1.625 -4.323 2.367", "H 2.186 -5.111 1.131", "H -1.089 -3.032 0.302", "H -0.215 -4.077 1.015", "H -0.788 -2.746 2.490", "H 0.084 -1.527 2.956"], "saddle 1": ["O -0.484 -1.029 -2.320", "Si 0.573 -0.310 -1.185", "Si 1.428 -1.518 0.641", "Si 0.653 -0.781 2.726", "Si 0.985 1.535 2.927", "Si 3.305 1.906 2.864", "Si 4.182 1.152 0.820", "Si 3.747 -1.147 0.613", "Si 3.154 2.373 -0.903", "Si 0.833 2.018 -0.864", "Si 0.022 2.795 1.194", "O -1.185 0.029 -0.105", "O -1.886 -1.199 0.196", "C -2.858 -1.049 1.116", "C -3.554 -2.357 1.353", "O -3.134 0.011 1.640", "F -2.648 -2.040 -2.588", "O -4.624 -0.397 -1.769", "O -2.864 1.378 -1.258", "O 0.652 -1.802 -4.636", "H -0.021 -1.312 -3.155", "H 1.789 -0.463 -2.099", "H 1.182 -2.986 0.498", "H 1.442 -1.433 3.812", "H -0.770 -1.138 2.963", "H 0.460 2.005 4.244", "H 3.963 1.187 3.992", "H 3.596 3.359 3.029", "H 5.656 1.395 0.796", "H 4.415 -1.856 1.742", "H 4.352 -1.660 -0.649", "H 3.720 1.972 -2.222", "H 3.464 3.818 -0.709", "H 0.217 2.793 -1.984", "H -1.464 2.752 1.258", "H 0.425 4.217 1.403", "H -2.081 0.778 -0.729", "H -3.741 -2.470 2.430", "H -4.526 -2.319 0.835", "H -2.976 -3.208 0.971", "H -1.748 -1.586 -2.403", "H -5.036 -0.734 -0.957", "H -3.996 -1.100 -2.054", "H -3.189 2.054 -0.639", "H -3.641 0.725 -1.444", "H 0.615 -2.766 -4.745", "H 1.600 -1.592 -4.648"], "intermediate 1": ["O -2.825 0.341 -0.836", "Si -1.539 -0.342 0.115", "Si -0.766 -2.487 -0.458", "Si -0.934 -3.825 1.463", "Si 0.374 -2.902 3.182", "Si 2.612 -2.866 2.472", "Si 2.820 -1.535 0.547", "Si 1.480 -2.487 -1.130", "Si 2.174 0.647 1.127", "Si -0.091 0.643 1.729", "Si -0.298 -0.700 3.646", "O -0.311 0.558 -1.106", "O -0.587 0.219 -2.504", "C 0.400 0.597 -3.338", "C 0.107 0.143 -4.738", "O 1.388 1.203 -2.977", "F -4.404 1.857 0.171", "O -0.692 3.115 -1.195", "O 1.531 4.348 -0.760", "O -2.454 3.756 0.545", "H -2.579 0.699 -1.706", "H -2.584 -0.747 1.155", "H -1.606 -3.102 -1.532", "H -0.457 -5.211 1.192", "H -2.352 -3.926 1.910", "H 0.258 -3.736 4.415", "H 3.477 -2.325 3.560", "H 3.071 -4.255 2.185", "H 4.249 -1.540 0.111", "H 1.673 -1.770 -2.420", "H 1.953 -3.886 -1.344", "H 3.030 1.077 2.272", "H 2.454 1.587 0.007", "H -0.516 2.028 2.099", "H 0.555 -0.166 4.747", "H -1.704 -0.697 4.141", "H -0.518 2.110 -1.129", "H -0.943 -0.144 -4.868", "H 0.748 -0.729 -4.947", "H 0.378 0.947 -5.437", "H -3.765 1.187 -0.260", "H -1.394 3.371 -0.483", "H 0.181 3.606 -0.994", "H 2.213 3.688 -0.546", "H 1.493 4.926 0.019", "H -2.088 3.594 1.430", "H -3.211 3.135 0.467"], "saddle 2": ["O -2.868 0.124 -0.993", "Si -1.530 -0.316 0.048", "Si -0.827 -2.522 -0.346", "Si -0.950 -3.750 1.648", "Si 0.457 -2.772 3.251", "Si 2.663 -2.879 2.451", "Si 2.854 -1.650 0.458", "Si 1.386 -2.580 -1.123", "Si 2.348 0.581 0.986", "Si 0.086 0.694 1.573", "Si -0.159 -0.529 3.569", "O -0.373 0.578 -1.032", "O -0.644 0.345 -2.563", "C 0.401 0.676 -3.321", "C 0.147 0.326 -4.764", "O 1.428 1.172 -2.895", "F -4.476 1.726 -0.212", "O -0.708 3.187 -1.108", "O 1.418 4.308 -0.198", "O -2.671 3.666 0.436", "H -2.637 0.327 -1.916", "H -2.527 -0.449 1.188", "H -1.707 -3.183 -1.358", "H -0.532 -5.164 1.424", "H -2.352 -3.776 2.154", "H 0.358 -3.516 4.542", "H 3.600 -2.331 3.472", "H 3.038 -4.304 2.220", "H 4.257 -1.759 -0.043", "H 1.512 -1.872 -2.426", "H 1.808 -3.992 -1.357", "H 3.230 0.984 2.122", "H 2.672 1.482 -0.152", "H -0.284 2.110 1.880", "H 0.700 0.061 4.636", "H -1.567 -0.469 4.056", "H -0.559 2.189 -1.071", "H -0.923 0.225 -4.984", "H 0.643 -0.639 -4.962", "H 0.605 1.092 -5.404", "H -3.812 1.020 -0.555", "H -1.503 3.397 -0.475", "H 0.136 3.635 -0.735", "H 2.191 3.799 -0.492", "H 1.439 4.248 0.772", "H -2.394 3.491 1.350", "H -3.377 3.006 0.251"], "the products' complex": ["O -1.963 -0.139 -1.911", "Si -1.570 -0.700 -0.409", "Si -0.721 -2.874 -0.610", "Si -0.390 -3.739 1.550", "Si 1.443 -2.766 2.649", "Si 3.363 -3.086 1.336", "Si 3.084 -2.037 -0.746", "Si 1.260 -3.004 -1.861", "Si 2.787 0.262 -0.388", "Si 0.952 0.715 1.011", "Si 1.150 -0.467 3.033", "O -0.474 0.303 0.283", "O -1.600 3.636 0.723", "C -2.379 2.872 1.301", "C -2.316 2.621 2.777", "O -3.319 2.189 0.685", "F -3.289 2.071 -1.867", "O 0.628 2.952 -2.814", "O 0.034 0.492 -3.704", "O -1.574 3.802 -1.868", "H -0.663 0.183 -3.077", "H -2.781 -0.685 0.447", "H -1.768 -3.699 -1.282", "H -0.148 -5.206 1.454", "H -1.629 -3.537 2.354", "H 1.621 -3.456 3.960", "H 4.553 -2.517 2.028", "H 3.601 -4.543 1.139", "H 4.306 -2.244 -1.578", "H 1.067 -2.349 -3.185", "H 1.567 -4.440 -2.111", "H 4.001 0.789 0.299", "H 2.647 0.979 -1.686", "H 0.903 2.176 1.284", "H 2.338 0.045 3.772", "H -0.057 -0.235 3.875", "H 0.478 2.019 -3.134", "H -1.691 3.374 3.271", "H -1.874 1.623 2.933", "H -3.327 2.606 3.209", "H -2.512 0.699 -1.951", "H -0.672 3.452 -2.237", "H 1.304 2.880 -2.122", "H -3.305 2.250 -0.326", "H 0.743 -0.165 -3.639", "H -1.509 3.828 -0.858", "H -2.300 3.068 -2.007"], "saddle 3": ["O -2.022 -2.276 -0.557", "Si -0.670 -1.122 -0.766", "Si -1.619 0.515 0.643", "Si -2.614 -0.658 2.418", "Si -0.999 -1.971 3.508", "Si 0.627 -0.526 4.395", "Si 1.649 0.683 2.659", "Si -0.017 1.943 1.591", "Si 2.683 -0.864 1.232", "Si 1.074 -2.284 0.290", "Si 0.068 -3.473 2.049", "O 0.731 0.552 -1.210", "O 1.737 0.056 -2.109", "C 2.768 0.910 -2.274", "C 3.827 0.292 -3.139", "O 2.813 2.013 -1.768", "F -3.950 -1.274 -1.606", "O -1.024 4.311 -1.549", "O -0.630 1.950 -2.657", "O -3.029 0.915 -3.114", "H -3.168 -1.754 -1.148", "H -0.713 -1.096 -2.245", "H -2.656 1.321 -0.061", "H -3.744 -1.501 1.944", "H -3.165 0.309 3.411", "H -1.641 -2.729 4.623", "H 1.653 -1.312 5.137", "H -0.009 0.414 5.362", "H 2.678 1.597 3.239", "H -0.692 2.766 2.636", "H 0.567 2.889 0.604", "H 3.507 -0.181 0.202", "H 3.615 -1.690 2.054", "H 1.725 -3.247 -0.647", "H -0.911 -4.464 1.525", "H 1.095 -4.228 2.822", "H -3.114 0.631 -4.038", "H 4.187 1.044 -3.855", "H 4.668 0.006 -2.486", "H 3.462 -0.598 -3.666", "H -0.425 4.419 -0.793", "H -0.778 2.851 -2.237", "H -0.806 5.046 -2.145", "H 0.019 1.299 -1.961", "H -1.883 -3.169 -0.912", "H -1.531 1.532 -2.815", "H -3.343 0.153 -2.584"], "intermediate 2": ["O -1.817 -1.752 -0.369", "Si -0.380 -0.318 -0.848", "Si -1.473 1.158 0.636", "Si -2.379 -0.050 2.431", "Si -0.694 -1.312 3.473", "Si 0.921 0.183 4.295", "Si 1.857 1.408 2.522", "Si 0.124 2.635 1.516", "Si 2.885 -0.120 1.065", "Si 1.286 -1.602 0.197", "Si 0.374 -2.795 1.999", "O 0.670 1.114 -1.335", "O 1.656 0.674 -2.302", "C 2.609 1.604 -2.520", "C 3.651 1.070 -3.460", "O 2.608 2.700 -2.001", "F -3.053 1.412 -3.143", "O -3.980 -0.627 -1.480", "O -0.996 2.681 -2.849", "O -1.153 -4.114 -1.429", "H -2.680 -1.434 -0.754", "H -0.774 -0.605 -2.245", "H -2.546 1.931 -0.050", "H -3.511 -0.914 2.001", "H -2.914 0.912 3.438", "H -1.279 -2.076 4.615", "H 1.989 -0.574 5.008", "H 0.294 1.112 5.278", "H 2.885 2.345 3.067", "H -0.507 3.470 2.579", "H 0.649 3.563 0.480", "H 3.617 0.591 -0.016", "H 3.898 -0.885 1.849", "H 1.938 -2.547 -0.756", "H -0.569 -3.849 1.536", "H 1.468 -3.480 2.748", "H -1.142 -4.798 -0.741", "H 4.538 0.810 -2.861", "H 3.306 0.178 -3.996", "H 3.931 1.862 -4.168", "H -3.664 0.110 -2.044", "H -1.166 3.510 -2.373", "H -4.546 -0.207 -0.814", "H -0.341 2.186 -2.294", "H -1.633 -2.643 -0.777", "H -1.762 -4.451 -2.105", "H -2.198 1.936 -2.997"], "saddle 4": ["O 1.963 -0.008 0.946", "Si 0.125 -0.539 0.505", "Si 0.718 -1.806 -1.379", "Si -1.041 -1.655 -2.925", "Si -1.383 0.570 -3.593", "Si 0.612 1.401 -4.512", "Si 2.320 1.329 -2.901", "Si 2.664 -0.926 -2.351", "Si 1.656 2.622 -1.055", "Si -0.343 1.778 -0.138", "Si -1.970 1.974 -1.805", "O -1.580 -0.256 0.348", "O -2.547 -1.590 0.630", "C -3.078 -1.562 1.829", "C -3.999 -2.736 2.074", "O -2.882 -0.694 2.677", "F -1.142 0.379 6.139", "O 1.510 1.536 3.064", "O 3.500 -2.085 1.340", "O -1.180 1.144 3.825", "H 1.953 0.575 1.757", "H 0.080 -1.262 1.800", "H 0.946 -3.237 -1.017", "H -0.708 -2.456 -4.138", "H -2.292 -2.221 -2.352", "H -2.453 0.609 -4.634", "H 0.405 2.803 -4.975", "H 1.010 0.589 -5.696", "H 3.570 1.901 -3.483", "H 2.990 -1.669 -3.601", "H 3.826 -1.073 -1.431", "H 1.398 4.008 -1.547", "H 2.743 2.708 -0.044", "H -0.709 2.581 1.062", "H -3.324 1.644 -1.284", "H -2.018 3.370 -2.329", "H 1.650 2.479 2.874", "H -5.020 -2.344 2.207", "H -3.696 -3.227 3.011", "H -3.988 -3.457 1.248", "H 2.582 -0.782 1.142", "H -1.653 0.497 3.254", "H 2.049 1.355 3.852", "H 4.248 -2.062 0.720", "H 3.905 -2.131 2.221", "H -0.263 1.240 3.483", "H -1.153 0.683 5.181"]}, "run_times": ["search by a learned potential (OrbMol-v2) plus a model of solvation (47 atoms): 997 s on 32 vCPUs (AMD EPYC).", "convergence of saddles, with the descents to their ends, by B3LYP-D4 in C-PCM water, in PySCF, 6 runs (47 atoms): 3,168 to 9,036 s each on 32 vCPUs (AMD EPYC, Intel Xeon).", "relaxation of the lowest candidates by B3LYP-D4 in C-PCM water, in PySCF, 5 runs (47 atoms): 402 to 3,199 s each on 32 vCPUs (AMD EPYC, Intel Xeon).", "vibrations by B3LYP-D4 in C-PCM water, in PySCF, 34 runs (27 to 47 atoms): 805 to 4,189 s each on 32 vCPUs (AMD EPYC, Intel Xeon).", "def2-TZVPD single points in PySCF, in four functionals in SMD water, and in ωB97M-V also in C-PCM and a vacuum, 11 runs (47 atoms): 1,678 to 2,978 s each on 16 vCPUs (AMD EPYC, Intel Xeon).", "search by a learned potential (OrbMol-v2) plus a model of solvation, 3 runs (20 to 28 atoms): 56 to 1,059 s each on 16 vCPUs (AMD EPYC).", "relaxation of the lowest candidates by B3LYP-D4 in C-PCM water, in PySCF, 2 runs (27 to 28 atoms): 231 to 322 s each on 16 vCPUs (AMD EPYC).", "relaxation of the lowest candidates by B3LYP-D4 in C-PCM water, in PySCF, 3 runs (8 to 20 atoms): 30 to 468 s each on 4 vCPUs (AMD EPYC).", "vibrations by B3LYP-D4 in C-PCM water, in PySCF (20 atoms): 291 s on 16 vCPUs (AMD EPYC).", "search by a learned potential (OrbMol-v2) plus a model of solvation, 2 runs (8 to 9 atoms): 22 to 279 s each on 4 vCPUs (AMD EPYC).", "vibrations by B3LYP-D4 in C-PCM water, in PySCF, 2 runs (8 to 9 atoms): 50 to 58 s each on 4 vCPUs (AMD EPYC).", "def2-TZVPD single points in PySCF, in four functionals in SMD water, and in ωB97M-V also in C-PCM and a vacuum, 2 runs (27 to 28 atoms): 626 to 688 s each on 8 vCPUs (AMD EPYC).", "def2-TZVPD single points in PySCF, in four functionals in SMD water, and in ωB97M-V also in C-PCM and a vacuum, 3 runs (8 to 20 atoms): 44 to 372 s each on 4 vCPUs (AMD EPYC)."]}